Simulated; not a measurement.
{"formula": "CsCr(PO4)2", "space_group": "C2/m", "property": "Bader charges", "method": {"name": "r²SCAN+U (U = 1 eV on Cr), with Bader's analysis of the density", "program": "our DFT code", "known_error": "In our tests on over 100 crystals, our DFT code's and VASP's mean charges of an element differed by 0.01 e in the median, and by about 0.3 e at most, in perchlorates, where our DFT code's match a calculation with all the electrons."}, "notes": ["Sites are numbered by element in the order of the structure's list, and are given only where an element's atoms differ by 0.05 e or more.", "A Bader charge is not an oxidation state: in a salt it's usually smaller, and in an alloy it also counts how the atoms share the space.", "Our own script averages the atoms' charges, and gives any maximum of the density on a bond between two like atoms of a non-metal or metalloid to those atoms.", "Electrons between the atoms, as in an electride, count as an atom's unless the density has a maximum there.", "The remaining notes are on the crystal's structure and ground state.", "r²SCAN+U can choose the wrong magnetic order, or give one to a crystal that really has none."], "caution": "The crystal's structure or ground state is in some doubt; see the notes after the results.", "values": {"mean_charges_e": {"Cs": 0.93, "Cr": 2.24, "P": 3.87, "O": -1.36}, "charges_of_unlike_sites_e": {"O1": -1.32, "O2": -1.47, "O3": -1.33}, "mean_basin_volumes_Å3": {"Cs": 36.2, "Cr": 6.4, "P": 2.9, "O": 15.5}}, "structure": {"cell": {"a": 8.085, "b": 5.123, "c": 8.772, "beta": 95.56}, "sites": [["Cs", "2a", 0, 0, 0], ["Cr", "2c", 0, 0, 0.5], ["P", "4i", 0.3714, 0, 0.6748], ["O", "4i", 0.2288, 0, 0.5432], ["O", "4i", 0.3197, 0, 0.8333], ["O", "8j", 0.0183, 0.2578, 0.3498]], "relaxed_in": "r²SCAN+U (U = 1 eV on Cr)", "starting_structure": "a calculated one from the Alexandria database"}, "ground_state": {"method": "r²SCAN+U", "program": "our DFT code", "energy_above_hull_meV_per_atom": 99, "magnetic_order": "ferromagnetic", "kind_of_order_is_decided_in_this_method": false}, "notes_on_the_results": {"notes": ["The basins leave out 5% of the cell, where the density is under 0.001 electrons per bohr³.", "The remaining notes are on the crystal's structure and ground state.", "The magnetic order is undecided, since the lowest states are too close to rank with confidence.", "The crystal comes out as a metal with its U, which suits insulators: a U favours moments, and an order of charges or orbitals that would open a gap can be missed."]}, "run_times": {"this_property": ["Our DFT code, r²SCAN+U single point with Bader charges (12 atoms, 480 k-points, spin-polarised): 1.7 min on 16 vCPUs (Intel Xeon)."]}}